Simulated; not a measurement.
{"material": "amorphous SiO₂/largely crystalline HfO₂ with an oxide layer of 75% Li and 25% Y", "family": "dipole layers between amorphous silica and largely crystalline hafnia", "design": {"dopant": "Y", "codopant": "Li", "share": 75}, "added_cations_1e14_per_cm2": {"Li": 5.44, "Y": 1.81}, "method": "Learned potentials made this structure. NEP89 quenched the two films, and PET-MAD relaxed them, and then, with every mass set to 25 u, melted the middle of the stack at 5000 K, held it at 3200 K for 4.5 ps, cooled it to 1400 K in 9 ps and then to 100 K, and relaxed it. r²SCAN at 500 eV (PAW, Γ point, dipole correction) then relaxed it for up to 12 steps, towards 0.12 eV/Å. Atoms tagged 0 stayed where the potentials put them, and those tagged 2 moved as one body. The undoped stacks' and crystalline oxides' values were calculated beforehand in the DFT code, with the same PAW files. A threshold shift is the vacuum step of a blank, which is the same stack with a layer of HfO₂, less this stack's.", "check_against_measurements": "This method missed its check: for six elements, differences between mean shifts were 0.32 V off, where 0.25 was allowed and predicting no change gives 0.44. That supports a large change's direction, and not its size. The other quantities are unchecked. No measured shift was compared for Li. Measured with Y alone, in other stacks: −0.14 V for 0.1 nm of its oxide, and −0.22 V for 0.7 nm (Zheng et al., IEEE Transactions on Electron Devices, 2022).", "limits": "There is no silicon channel, gate metal or fixed charge, and the layer was put at the interface by hand. The potentials have no explicit long-range electrostatics. PET-MAD's energies favour large dipoles more than r²SCAN's do, so it probably exaggerates differences between layers. The slab's free faces can set its gap. The melt's height is fixed by an assumed volume for each oxide, which the added thickness mostly repeats.", "note": "This is one small glass. Its step scatters from glass to glass by 0.6 to 1.2 V, depending on the layer, so only the mean of many is a prediction. A state's shares are as the DFT code divides it among the atoms, and another division would give other shares.", "zero_of_the_shifts": "The blank only adds HfO₂ to HfO₂, which should shift nothing, yet its vacuum step lies 0.26 ± 0.05 V from that of the stack with no layer, for an unknown cause. So the zero of these shifts is unsure by about that much, and those from the blank were mostly more negative than the measured ones.", "threshold_shift_of_all_cells_V": {"mean": -0.751, "standard_error": 0.082, "cells": 127, "mean_from_the_stack_with_no_layer": -0.49}, "r2SCAN": {"vacuum_step_hafnia_less_silica_eV": -0.804, "slab_gap_eV": 4.431, "highest_filled_state_shares": {"O": 0.93, "Si": 0.04, "Hf": 0.0, "Li": 0.03, "Y": 0.0}, "lowest_empty_state_shares": {"O": 0.61, "Si": 0.06, "Hf": 0.27, "Li": 0.03, "Y": 0.02}, "threshold_shift_V": -0.222, "largest_force_left_eV_per_angstrom": 0.105, "dopants": {"Li": {"effective_coordination_number": 2.66, "oxygen_bond_angstrom": 1.94, "share_of_its_oxygens_on_Si": 0.79, "share_of_its_oxygens_on_Hf": 0.37}, "Y": {"effective_coordination_number": 4.5, "oxygen_bond_angstrom": 2.23, "share_of_its_oxygens_on_Si": 0.8, "share_of_its_oxygens_on_Hf": 0.4}}, "Si_O_Si_bridges": 40, "oxygens_on_one_Si": 16, "O_O_bonds": 0}, "structure_from_the_learned_potentials": {"cell_angstrom": [10.5, 10.5, 28.0], "elements": "O Si O Si O O O O O O Si O Si O O O O Si O Si O O O Si O O Si O O O O Si Si Si O O Si O Si O O O O O O O Si Si Si O Si O Si Si O Si O O O O Si O Si Si O O O O O O Si O O Hf O O O O O O O Hf O O Hf O O Hf Hf Hf Hf O O O O O Hf O O O O O Hf O Hf Hf Hf O Hf O Hf Hf O O O Hf O Hf Hf O O O O Hf O O O O O O Hf O O Hf O O Hf O O Hf Hf O O O O O Li O O Li Li Y Y Li O Li Li O", "tags": "10001100010110110101101110011001111100011100111000100111100001000000010011211212221112221112221121211221212112211211211221221222211222112112221111111111111111", "positions_angstrom": [[1.112, 3.558, 10.079], [8.499, 0.38, 6.55], [6.005, 5.307, 8.142], [9.253, 5.872, 7.085], [7.144, 1.514, 12.665], [7.061, 3.953, 10.057], [2.183, 1.842, 8.331], [8.112, 10.235, 7.993], [0.698, 2.908, 6.41], [6.615, 8.823, 9.378], [9.8, 2.844, 7.258], [0.753, 5.99, 12.039], [1.016, 2.096, 9.47], [5.594, 0.103, 7.524], [3.642, 1.444, 11.493], [9.236, 10.103, 13.076], [1.512, 9.627, 8.0], [6.352, 8.183, 10.866], [10.091, 1.973, 8.594], [9.746, 5.982, 12.627], [4.571, 3.81, 10.088], [7.318, 10.379, 5.538], [6.614, 0.888, 9.929], [6.104, 4.342, 14.13], [4.867, 8.531, 11.348], [7.854, 5.862, 6.253], [1.434, 7.113, 6.236], [2.207, 6.388, 14.413], [2.702, 8.264, 9.949], [1.994, 0.681, 5.97], [9.397, 4.352, 7.624], [2.122, 5.818, 12.91], [8.411, 8.732, 13.116], [2.296, 0.682, 11.845], [3.276, 3.0, 17.718], [6.684, 6.584, 10.88], [5.011, 2.874, 6.335], [5.503, 6.865, 6.035], [4.252, 7.87, 6.043], [9.789, 5.461, 14.128], [3.146, 6.783, 12.071], [1.182, 0.938, 10.655], [9.069, 6.907, 8.349], [4.816, 9.271, 5.327], [9.263, 7.498, 12.537], [7.396, 4.581, 15.048], [7.252, 5.102, 11.224], [2.5, 8.381, 8.391], [2.096, 2.129, 6.726], [8.59, 2.023, 6.528], [3.281, 8.288, 11.443], [5.71, 4.23, 5.754], [5.738, 3.947, 9.019], [1.575, 2.955, 13.863], [8.85, 5.132, 11.533], [6.753, 1.498, 14.232], [1.767, 1.387, 13.28], [1.685, 7.072, 7.855], [0.053, 6.23, 6.117], [9.991, 10.393, 6.244], [1.025, 9.971, 6.469], [6.448, 4.47, 12.5], [6.66, 10.376, 8.706], [6.28, 5.552, 6.541], [3.852, 8.416, 7.51], [5.303, 1.534, 5.453], [3.381, 3.003, 6.301], [5.571, 2.79, 7.88], [1.128, 8.597, 5.641], [2.544, 9.57, 12.152], [5.718, 0.02, 5.901], [2.946, 6.941, 5.55], [1.111, 2.492, 18.782], [4.714, 10.065, 16.059], [6.355, 9.311, 20.853], [4.466, 5.449, 19.076], [1.164, 5.234, 18.965], [6.353, 4.064, 20.854], [5.644, 2.781, 14.299], [8.106, 3.738, 22.665], [8.105, 8.99, 22.666], [4.603, 5.179, 21.148], [0.897, 7.664, 18.262], [6.285, 9.544, 17.213], [10.018, 1.263, 18.406], [9.854, 9.313, 20.85], [1.112, 1.296, 22.613], [8.104, 10.427, 21.14], [1.451, 3.827, 17.303], [2.863, 1.296, 18.536], [9.235, 3.842, 15.355], [9.857, 1.338, 20.659], [4.606, 1.296, 22.612], [2.852, 4.066, 20.855], [5.189, 1.359, 16.744], [0.767, 8.916, 15.231], [4.606, 10.426, 21.141], [4.581, 0.302, 19.08], [1.102, 3.736, 22.673], [10.236, 5.185, 16.704], [7.862, 8.357, 14.571], [6.354, 6.589, 20.663], [2.854, 7.842, 22.245], [8.162, 5.291, 19.016], [2.854, 2.589, 22.24], [6.985, 7.921, 16.294], [9.855, 2.592, 22.241], [8.12, 1.807, 15.093], [1.312, 9.245, 17.043], [1.1, 8.989, 22.667], [1.104, 5.177, 21.148], [9.808, 6.334, 18.355], [8.602, 7.504, 17.344], [2.857, 1.342, 20.653], [6.51, 3.117, 18.13], [2.727, 6.598, 18.551], [4.6, 3.736, 22.669], [6.276, 5.009, 18.389], [3.906, 6.588, 15.607], [9.858, 4.061, 20.854], [8.097, 1.299, 22.61], [10.067, 2.674, 16.831], [1.11, 6.549, 22.617], [1.103, 10.429, 21.14], [3.248, 8.017, 17.16], [2.859, 6.592, 20.66], [2.853, 9.317, 20.858], [9.854, 6.588, 20.663], [8.106, 6.548, 22.618], [10.176, 0.008, 16.878], [6.31, 1.146, 18.39], [6.353, 1.339, 20.654], [4.606, 8.986, 22.666], [6.355, 7.84, 22.245], [2.11, 3.126, 15.364], [8.166, 0.534, 18.908], [9.855, 7.844, 22.242], [2.787, 5.458, 16.914], [5.888, 6.26, 16.853], [6.352, 2.591, 22.238], [8.106, 5.178, 21.145], [4.605, 6.546, 22.622], [1.158, 10.493, 18.95], [2.788, 0.155, 16.75], [5.054, 8.18, 15.205], [2.277, 4.138, 12.898], [10.351, 4.925, 9.823], [5.821, 0.206, 14.513], [7.312, 8.976, 11.902], [8.055, 0.368, 11.611], [4.114, 2.767, 16.028], [10.179, 0.513, 14.744], [5.595, 2.191, 11.361], [0.389, 6.902, 15.129], [4.838, 5.241, 14.472], [2.836, 3.721, 10.725], [8.438, 8.434, 8.645], [10.436, 2.868, 13.997]]}, "structure_after_r2SCAN": {"cell_angstrom": [10.5, 10.5, 28.0], "elements": "O Si O Si O O O O O O Si O Si O O O O Si O Si O O O Si O O Si O O O O Si Si Si O O Si O Si O O O O O O O Si Si Si O Si O Si Si O Si O O O O Si O Si Si O O O O O O Si O O Hf O O O O O O O Hf O O Hf O O Hf Hf Hf Hf O O O O O Hf O O O O O Hf O Hf Hf Hf O Hf O Hf Hf O O O Hf O Hf Hf O O O O Hf O O O O O O Hf O O Hf O O Hf O O Hf Hf O O O O O Li O O Li Li Y Y Li O Li Li O", "tags": "10001100010110110101101110011001111100011100111000100111100001000000010011211212221112221112221121211221212112211211211221221222211222112112221111111111111111", "positions_angstrom": [[1.11, 3.564, 10.066], [8.499, 0.38, 6.55], [6.005, 5.307, 8.142], [9.253, 5.872, 7.085], [7.191, 1.661, 12.595], [7.062, 3.977, 10.041], [2.183, 1.842, 8.331], [8.112, 10.235, 7.993], [0.698, 2.908, 6.41], [6.586, 8.828, 9.334], [9.8, 2.844, 7.258], [0.775, 6.02, 11.926], [1.011, 2.101, 9.462], [5.594, 0.103, 7.524], [3.598, 1.494, 11.458], [9.197, 10.21, 13.043], [1.512, 9.627, 8.0], [6.339, 8.23, 10.835], [10.091, 1.973, 8.594], [9.765, 6.104, 12.507], [4.57, 3.83, 10.083], [7.318, 10.379, 5.538], [6.611, 0.896, 9.919], [6.08, 4.451, 14.064], [4.874, 8.622, 11.35], [7.854, 5.862, 6.253], [1.434, 7.113, 6.236], [2.16, 6.477, 14.319], [2.719, 8.308, 9.941], [1.994, 0.681, 5.97], [9.397, 4.352, 7.624], [2.129, 5.875, 12.831], [8.438, 8.803, 13.025], [2.264, 0.719, 11.825], [3.251, 3.124, 17.607], [6.648, 6.634, 10.825], [5.011, 2.874, 6.335], [5.503, 6.865, 6.035], [4.252, 7.87, 6.043], [9.745, 5.604, 14.015], [3.176, 6.832, 12.02], [1.149, 0.938, 10.638], [9.069, 6.907, 8.349], [4.816, 9.271, 5.327], [9.384, 7.652, 12.396], [7.351, 4.708, 15.013], [7.248, 5.167, 11.168], [2.5, 8.381, 8.391], [2.096, 2.129, 6.726], [8.59, 2.023, 6.528], [3.292, 8.349, 11.433], [5.71, 4.23, 5.754], [5.738, 3.947, 9.019], [1.553, 3.047, 13.78], [8.852, 5.257, 11.431], [6.759, 1.616, 14.152], [1.724, 1.46, 13.232], [1.685, 7.072, 7.855], [0.053, 6.23, 6.117], [9.991, 10.393, 6.244], [1.025, 9.971, 6.469], [6.468, 4.58, 12.463], [6.66, 10.376, 8.706], [6.28, 5.552, 6.541], [3.852, 8.416, 7.51], [5.303, 1.534, 5.453], [3.381, 3.003, 6.301], [5.571, 2.79, 7.88], [1.128, 8.597, 5.641], [2.536, 9.616, 12.146], [5.718, 0.02, 5.901], [2.946, 6.941, 5.55], [1.072, 2.631, 18.667], [4.691, 10.191, 15.936], [6.301, 9.466, 20.722], [4.414, 5.596, 18.953], [1.123, 5.375, 18.842], [6.299, 4.22, 20.724], [5.63, 2.882, 14.204], [8.052, 3.893, 22.534], [8.051, 9.145, 22.535], [4.549, 5.334, 21.017], [0.852, 7.796, 18.131], [6.258, 9.652, 17.08], [9.97, 1.408, 18.282], [9.8, 9.468, 20.719], [1.058, 1.451, 22.482], [8.05, 10.582, 21.009], [1.426, 3.967, 17.205], [2.811, 1.426, 18.414], [9.206, 3.994, 15.253], [9.803, 1.493, 20.528], [4.552, 1.451, 22.481], [2.797, 4.221, 20.724], [5.19, 1.482, 16.59], [0.732, 9.047, 15.124], [4.552, 10.581, 21.01], [4.535, 0.438, 18.938], [1.048, 3.891, 22.542], [10.206, 5.323, 16.586], [7.846, 8.322, 14.427], [6.3, 6.744, 20.532], [2.8, 7.997, 22.114], [8.119, 5.434, 18.886], [2.8, 2.744, 22.109], [6.938, 8.019, 16.17], [9.801, 2.747, 22.11], [8.107, 1.94, 15.023], [1.278, 9.382, 16.93], [1.046, 9.144, 22.536], [1.05, 5.332, 21.016], [9.76, 6.477, 18.226], [8.553, 7.645, 17.226], [2.803, 1.498, 20.522], [6.465, 3.256, 18.013], [2.686, 6.74, 18.431], [4.546, 3.891, 22.538], [6.226, 5.14, 18.288], [3.88, 6.707, 15.504], [9.803, 4.216, 20.723], [8.043, 1.454, 22.479], [10.04, 2.805, 16.708], [1.056, 6.704, 22.486], [1.049, 10.584, 21.009], [3.219, 8.152, 17.05], [2.805, 6.747, 20.53], [2.799, 9.472, 20.727], [9.8, 6.743, 20.532], [8.052, 6.703, 22.487], [10.138, 0.138, 16.773], [6.269, 1.278, 18.261], [6.298, 1.494, 20.523], [4.552, 9.141, 22.535], [6.301, 7.995, 22.114], [2.088, 3.223, 15.275], [8.122, 0.671, 18.777], [9.801, 8.0, 22.111], [2.756, 5.592, 16.802], [5.824, 6.387, 16.74], [6.298, 2.746, 22.107], [8.052, 5.333, 21.014], [4.55, 6.701, 22.491], [1.11, 10.635, 18.823], [2.76, 0.29, 16.628], [5.01, 8.303, 15.076], [2.294, 4.201, 12.819], [10.391, 4.967, 9.815], [5.838, 0.306, 14.386], [7.342, 9.031, 11.815], [8.096, 0.479, 11.569], [4.084, 2.889, 15.918], [10.142, 0.674, 14.674], [5.57, 2.196, 11.337], [0.357, 7.078, 14.997], [4.794, 5.338, 14.376], [2.832, 3.74, 10.719], [8.473, 8.45, 8.692], [10.418, 3.012, 13.892]]}, "run_times": ["melt and quench of 2 cells with the learned potential PET-MAD, 64 runs (158 atoms): 1,985 to 5,179 s each on 4 vCPUs (AMD EPYC, Intel Xeon).", "r²SCAN relaxation, 127 runs (158 atoms): 90 to 595 s each on 16 vCPUs (AMD EPYC, Intel Xeon).", "HSE06 single point, 4 runs (158 atoms): 403 to 1,016 s each on 16 vCPUs (AMD EPYC, Intel Xeon)."]}